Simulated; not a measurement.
{"formula": "SrLa4Co2", "space_group": "P-1", "property": "plasma frequency and Fermi velocity", "method": {"name": "r²SCAN", "program": "The DFT code and BoltzTraP2 26.3.1", "known_error": "In our tests on 28 metals, its plasma frequencies missed the measured ones by 13% in the median and were mostly too high, most of all in the magnets Fe and FeSn, at 1.7 and 2.6 times the measured."}, "notes": ["BoltzTraP2 interpolated the bands from 5266 irreducible k-points. The sums over the Fermi surface are at 300 K, without spin–orbit coupling. The plasma frequency is Drude's, unscreened. All electrons are taken to have one mean free path λ, which isn't calculated. Correlations that make electrons heavier are left out.", "These are the figures of the magnetic order that is given, and can change much with that order.", "The remaining notes are on the crystal's structure and ground state.", "r²SCAN puts the magnetic metals Cr, Fe and Co too low in energy beside many of their compounds, so one that has been made can seem unstable, most of all where that element is among its competing phases."], "caution": "The crystal's structure or ground state is in some doubt; see the notes after the results.", "structure": {"cell": {"a": 4.064, "b": 5.891, "c": 10.314, "alpha": 79.35, "beta": 82.82, "gamma": 86.96}, "sites": [["Sr", "1a", 0, 0, 0], ["La", "2i", 0.1614, 0.1325, 0.6128], ["La", "2i", 0.4132, 0.4388, 0.2719], ["Co", "2i", 0.2259, 0.6458, 0.544]], "relaxed_in": "r²SCAN", "starting_structure": "a calculated one from the Alexandria database"}, "values": {"plasma_frequency_eV": 1.65, "rms_fermi_velocity_1e5_m_per_s": 2.3, "resistivity_times_mean_free_path_1e-16_ohm_m2": 44.9, "lowest_plasma_frequency_eV": 1.38, "highest_plasma_frequency_eV": 1.92, "resistivity_times_mean_free_path_along_best_axis_1e-16_ohm_m2": 33.8, "resistivity_times_mean_free_path_along_worst_axis_1e-16_ohm_m2": 60.5}, "ground_state": {"method": "r²SCAN", "program": "dft", "energy_above_hull_meV_per_atom": 102, "magnetic_order": "antiferromagnetic"}, "notes_on_the_results": {"notes": ["The plasma frequency is 1.92 eV at 31° from a, 1.60 at 27° from [11−1] and 1.38 at 6° from [011], with a root mean square of 1.65. On their own k-mesh, these sums have 0.67 states per eV and atom at the Fermi level.", "The resistivity times λ is 33.8 × 10⁻¹⁶ Ω m² at 25° from a, 48.4 at 30° from [11−1] and 60.5 at 8° from [011], with a harmonic mean of 44.9.", "The remaining notes are on the crystal's structure and ground state.", "The crystal's relaxation began in space group C2/m with 7 atoms in the primitive cell, and didn't keep that symmetry.", "DFT often gives a metal weak moments that the real one lacks, so this one's may not be real.", "Against the structure on which the magnetic orders were first compared, the lowest one's relaxation strains the crystal by up to 18.5% and shifts atoms by up to 0.91 Å."]}, "run_times": {"this_property": ["r²SCAN single point with band energies, 22 runs (14 atoms, 192 k-points, spin-polarised): from 3.8 min to 7.4 min (both of those: bands at 526 k-points) on 16 vCPUs, summing to 2.0 h.", "BoltzTraP2, band interpolation and Boltzmann transport, 4 runs (14 atoms, 20 bands): from 4 s (86 irreducible k-points) to 20 s (1,762 irreducible k-points) on 4 vCPUs (AMD EPYC), summing to 33 s.", "BoltzTraP2, band interpolation and Boltzmann transport (14 atoms, 20 bands, 5,266 irreducible k-points): 68 s on 32 vCPUs (AMD EPYC).", "Together these used 33 vCPU-hours."]}}